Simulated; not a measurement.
{"formula": "RbUTaS6", "space_group": "P312", "property": "Bader charges", "method": {"name": "r²SCAN+rVV10, with Bader's analysis of the density", "program": "our DFT code", "known_error": "In our tests on over 100 crystals, our DFT code's and VASP's mean charges of an element differed by 0.01 e in the median, and by about 0.3 e at most, in perchlorates, where our DFT code's match a calculation with all the electrons."}, "notes": ["A Bader charge is not an oxidation state: in a salt it's usually smaller, and in an alloy it also counts how the atoms share the space.", "Our own script averages the atoms' charges, and gives any maximum of the density on a bond between two like atoms of a non-metal or metalloid to those atoms.", "The values leave out spin–orbit coupling.", "The remaining notes are on the crystal's structure and ground state.", "The gap in r²SCAN+rVV10 is typically 20 to 30% too narrow, by our tests.", "With spin–orbit coupling a gap in r²SCAN+rVV10 is usually too narrow, so it needn't be nearer the real one than the gap without."], "structure": {"cell": {"a": 6.466, "c": 7.308}, "sites": [["Rb", "1a", 0, 0, 0], ["U", "1d", "1/3", "2/3", 0.5], ["Ta", "1f", "2/3", "1/3", 0.5], ["S", "6l", 0.3853, 0.0119, 0.3019]], "relaxed_in": "r²SCAN+rVV10", "starting_structure": "a calculated one from the Alexandria database"}, "values": {"mean_charges_e": {"Rb": 0.86, "U": 2.18, "Ta": 2.23, "S": -0.88}, "mean_basin_volumes_Å3": {"Rb": 29.4, "U": 17.3, "Ta": 11.9, "S": 32.7}}, "ground_state": {"method": "r²SCAN+rVV10", "program": "our DFT code", "energy_above_hull_meV_per_atom": 97, "magnetic_order": "none"}, "notes_on_the_results": {"notes": ["The basins leave out 4% of the cell, where the density is under 0.001 electrons per bohr³."]}, "run_times": {"this_property": ["Our DFT code, r²SCAN+rVV10 single point with Bader charges (9 atoms, 180 k-points): 19 s on 4 vCPUs (AMD EPYC)."]}}